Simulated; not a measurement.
{"material": "amorphous SiO₂/largely crystalline HfO₂ with an oxide layer of 75% Ge and 25% Pa", "family": "dipole layers between amorphous silica and largely crystalline hafnia", "design": {"dopant": "Pa", "codopant": "Ge", "share": 75}, "added_cations_1e14_per_cm2": {"Ge": 5.44, "Pa": 1.81}, "method": "Learned potentials made this structure. NEP89 quenched the two films, and PET-MAD relaxed them, and then, with every mass set to 25 u, melted the middle of the stack at 5000 K, held it at 3200 K for 4.5 ps, cooled it to 1400 K in 9 ps and then to 100 K, and relaxed it. r²SCAN at 500 eV (PAW, Γ point, dipole correction) then relaxed it for up to 12 steps, towards 0.12 eV/Å. Atoms tagged 0 stayed where the potentials put them, and those tagged 2 moved as one body. The undoped stacks' and crystalline oxides' values were calculated beforehand in the DFT code, with the same PAW files. A threshold shift is the vacuum step of a blank, which is the same stack with a layer of HfO₂, less this stack's.", "check_against_measurements": "This method missed its check: for six elements, differences between mean shifts were 0.32 V off, where 0.25 was allowed and predicting no change gives 0.44. That supports a large change's direction, and not its size. The other quantities are unchecked. No measured shift was compared for Ge. No measured shift was compared for Pa.", "limits": "There is no silicon channel, gate metal or fixed charge, and the layer was put at the interface by hand. The potentials have no explicit long-range electrostatics. PET-MAD's energies favour large dipoles more than r²SCAN's do, so it probably exaggerates differences between layers. The slab's free faces can set its gap. The melt's height is fixed by an assumed volume for each oxide, which the added thickness mostly repeats.", "note": "This is one small glass. Its step scatters from glass to glass by 0.6 to 1.2 V, depending on the layer, so only the mean of many is a prediction. A state's shares are as the DFT code divides it among the atoms, and another division would give other shares.", "zero_of_the_shifts": "The blank only adds HfO₂ to HfO₂, which should shift nothing, yet its vacuum step lies 0.26 ± 0.05 V from that of the stack with no layer, for an unknown cause. So the zero of these shifts is unsure by about that much, and those from the blank were mostly more negative than the measured ones. This layer's mean shift is negative from the blank and positive from the stack with no layer, so the calculation doesn't show which way it moves a threshold.", "threshold_shift_of_all_cells_V": {"mean": -0.126, "standard_error": 0.066, "cells": 125, "mean_from_the_stack_with_no_layer": 0.135}, "r2SCAN": {"vacuum_step_hafnia_less_silica_eV": -1.096, "slab_gap_eV": 2.62, "highest_filled_state_shares": {"O": 0.95, "Si": 0.0, "Hf": 0.05, "Pa": 0.0, "Ge": 0.0}, "lowest_empty_state_shares": {"O": 0.1, "Si": 0.0, "Hf": 0.0, "Pa": 0.89, "Ge": 0.0}, "threshold_shift_V": -0.199, "largest_force_left_eV_per_angstrom": 5.86, "dopants": {"Ge": {"effective_coordination_number": 4.16, "oxygen_bond_angstrom": 1.769, "share_of_its_oxygens_on_Si": 0.19, "share_of_its_oxygens_on_Hf": 0.57}, "Pa": {"effective_coordination_number": 5.65, "oxygen_bond_angstrom": 2.203, "share_of_its_oxygens_on_Si": 0.38, "share_of_its_oxygens_on_Hf": 0.54}}, "Si_O_Si_bridges": 43, "oxygens_on_one_Si": 10, "O_O_bonds": 0}, "structure_from_the_learned_potentials": {"cell_angstrom": [10.5, 10.5, 29.0], "elements": "O O Si O O O O Si O O O Si O O O Si O Si Si O O O O O O O Si O Si Si O O O Si O O Si O Si O Si O O O O Si O O Si O Si O O O O Si O O Si O O Si Si O O Si Si O Si Si O O O O Hf O O O O O O O O O Hf Hf O Hf Hf O O Hf O Hf O O O Hf O Hf Hf O O O O O O Hf Hf O O O Hf Hf O O Hf O Hf O O Hf O O O Hf O O O O Hf Hf O Hf O O O Hf O O O O Hf Hf O O O O O O Pa O O O Ge O Ge O Ge Pa Ge Ge Ge O O O O O O", "tags": "1000100110000110010010110010011010101111100110011111001110000100111100112212111222122212111221121121212122212211121212112222122111122211211121211111111111111111111111111", "positions_angstrom": [[6.28, 9.08, 9.804], [10.329, 9.98, 5.366], [3.38, 1.358, 6.069], [6.757, 5.049, 8.262], [0.879, 9.34, 9.78], [6.169, 8.656, 5.565], [4.841, 9.188, 7.748], [3.904, 6.574, 10.83], [1.569, 3.852, 12.291], [3.032, 5.545, 5.14], [8.821, 7.913, 5.442], [7.364, 7.682, 6.109], [7.902, 3.769, 6.294], [8.226, 7.652, 10.397], [3.477, 1.898, 10.41], [0.332, 0.782, 6.184], [10.494, 8.426, 7.474], [4.298, 2.053, 9.032], [10.331, 9.633, 8.563], [9.469, 2.91, 8.29], [9.058, 4.393, 10.629], [4.723, 3.605, 8.89], [4.808, 6.18, 9.55], [5.445, 0.903, 9.185], [10.488, 4.592, 6.585], [1.016, 7.548, 5.175], [10.083, 3.625, 9.626], [3.54, 8.05, 5.803], [9.413, 3.357, 6.729], [7.336, 9.959, 14.084], [10.229, 2.257, 13.148], [0.295, 0.471, 7.787], [0.227, 2.422, 10.518], [10.304, 8.426, 5.844], [8.646, 1.828, 18.554], [1.853, 0.997, 5.748], [2.24, 8.836, 10.485], [9.858, 8.323, 12.34], [3.516, 1.464, 11.985], [7.073, 0.976, 13.607], [0.845, 2.423, 11.999], [9.912, 2.078, 5.862], [6.963, 6.157, 5.805], [6.472, 4.608, 10.815], [0.764, 4.627, 9.062], [3.625, 4.202, 5.907], [1.872, 6.428, 7.306], [2.538, 7.257, 10.274], [7.67, 8.545, 9.171], [3.575, 9.626, 9.977], [5.685, 4.819, 9.428], [1.92, 1.248, 12.259], [3.558, 1.579, 7.676], [3.666, 2.724, 5.217], [3.646, 5.184, 11.585], [4.999, 9.836, 9.201], [6.929, 4.772, 15.411], [4.324, 0.111, 5.602], [2.386, 6.914, 5.822], [5.187, 4.408, 6.274], [7.48, 7.823, 7.708], [8.373, 7.746, 12.023], [4.714, 9.126, 6.146], [2.556, 3.998, 7.13], [2.099, 9.007, 12.132], [7.844, 4.708, 11.708], [3.096, 4.193, 12.693], [3.977, 2.841, 12.751], [6.7, 4.818, 6.651], [1.29, 4.928, 7.542], [8.1, 6.187, 12.403], [8.784, 9.732, 9.008], [6.446, 5.631, 23.795], [1.196, 8.385, 22.035], [7.038, 2.723, 14.569], [1.188, 5.657, 21.843], [1.912, 6.636, 16.272], [1.244, 1.858, 19.148], [4.327, 0.185, 12.518], [4.7, 8.387, 22.023], [4.698, 0.412, 21.838], [6.446, 0.381, 23.791], [8.033, 4.559, 17.918], [2.943, 5.632, 23.789], [9.948, 9.505, 22.332], [8.194, 1.668, 23.428], [3.108, 3.8, 16.712], [8.195, 6.917, 23.425], [1.106, 10.374, 19.159], [2.992, 9.979, 20.085], [5.112, 3.056, 15.304], [4.696, 1.67, 23.422], [4.694, 3.136, 22.032], [4.763, 0.225, 19.515], [6.49, 4.27, 20.188], [9.946, 8.07, 23.86], [9.066, 7.035, 18.884], [8.164, 0.291, 19.727], [6.444, 8.072, 23.847], [4.814, 5.4, 19.628], [4.696, 6.922, 23.416], [6.975, 1.751, 16.549], [6.444, 2.822, 23.856], [6.387, 1.515, 19.764], [1.192, 3.133, 22.032], [9.943, 5.628, 23.795], [8.202, 8.382, 22.035], [0.207, 6.736, 17.754], [9.941, 4.252, 22.325], [9.942, 2.82, 23.852], [9.488, 6.398, 16.158], [9.826, 4.294, 20.248], [8.194, 5.501, 19.769], [2.942, 4.253, 22.325], [9.91, 9.859, 20.22], [2.949, 8.072, 23.846], [3.101, 8.272, 17.253], [9.949, 0.38, 23.804], [8.938, 0.711, 16.666], [5.38, 4.316, 17.954], [2.943, 2.821, 23.852], [2.949, 9.504, 22.321], [8.201, 0.406, 21.847], [4.697, 5.657, 21.839], [6.422, 6.747, 19.66], [1.194, 1.668, 23.424], [2.95, 0.38, 23.789], [0.83, 4.986, 18.181], [2.346, 10.267, 17.355], [6.421, 9.535, 20.145], [6.76, 2.746, 18.232], [6.446, 4.253, 22.326], [8.192, 3.129, 22.032], [1.193, 6.919, 23.424], [0.532, 1.43, 15.86], [4.121, 6.581, 18.028], [8.193, 5.656, 21.843], [1.186, 3.732, 19.609], [4.598, 1.659, 17.935], [4.821, 9.18, 18.07], [1.191, 0.41, 21.843], [3.057, 4.377, 20.14], [6.452, 9.505, 22.321], [6.596, 8.255, 18.323], [6.761, 6.942, 16.828], [5.942, 9.472, 14.813], [8.898, 2.626, 15.48], [0.719, 9.766, 14.489], [7.654, 3.688, 12.922], [3.054, 4.91, 14.169], [4.667, 5.266, 16.14], [4.625, 7.567, 11.889], [1.267, 6.885, 13.59], [7.412, 8.809, 12.85], [10.483, 2.743, 14.801], [1.519, 8.109, 18.448], [1.576, 5.711, 14.823], [7.757, 9.829, 17.962], [0.794, 8.542, 13.264], [4.4, 8.798, 13.622], [3.919, 2.266, 16.399], [1.838, 0.094, 15.66], [7.953, 5.677, 16.496], [3.014, 9.066, 15.317], [3.11, 1.257, 15.213], [0.486, 4.386, 15.028], [4.56, 6.985, 14.969], [10.311, 10.228, 17.639], [8.529, 9.966, 15.153]]}, "structure_after_r2SCAN": {"cell_angstrom": [10.5, 10.5, 29.0], "elements": "O O Si O O O O Si O O O Si O O O Si O Si Si O O O O O O O Si O Si Si O O O Si O O Si O Si O Si O O O O Si O O Si O Si O O O O Si O O Si O O Si Si O O Si Si O Si Si O O O O Hf O O O O O O O O O Hf Hf O Hf Hf O O Hf O Hf O O O Hf O Hf Hf O O O O O O Hf Hf O O O Hf Hf O O Hf O Hf O O Hf O O O Hf O O O O Hf Hf O Hf O O O Hf O O O O Hf Hf O O O O O O Pa O O O Ge O Ge O Ge Pa Ge Ge Ge O O O O O O", "tags": "1000100110000110010010110010011010101111100110011111001110000100111100112212111222122212111221121121212122212211121212112222122111122211211121211111111111111111111111111", "positions_angstrom": [[6.296, 9.058, 9.81], [10.329, 9.98, 5.366], [3.38, 1.358, 6.069], [6.757, 5.049, 8.262], [0.905, 9.334, 9.752], [6.169, 8.656, 5.565], [4.841, 9.188, 7.748], [3.839, 6.486, 10.81], [1.515, 3.672, 12.178], [3.032, 5.545, 5.14], [8.821, 7.913, 5.442], [7.364, 7.682, 6.109], [7.902, 3.769, 6.294], [8.164, 7.445, 10.289], [3.452, 1.842, 10.354], [0.332, 0.782, 6.184], [10.494, 8.426, 7.474], [4.314, 2.044, 9.015], [10.331, 9.633, 8.563], [9.469, 2.91, 8.29], [9.096, 4.287, 10.615], [4.723, 3.605, 8.89], [4.838, 6.182, 9.58], [5.451, 0.884, 9.182], [10.488, 4.592, 6.585], [1.016, 7.548, 5.175], [10.128, 3.566, 9.606], [3.54, 8.05, 5.803], [9.413, 3.357, 6.729], [7.235, 9.698, 13.858], [10.167, 2.026, 12.976], [0.295, 0.471, 7.787], [0.258, 2.28, 10.377], [10.304, 8.426, 5.844], [8.681, 1.422, 18.23], [1.853, 0.997, 5.748], [2.24, 8.774, 10.441], [9.812, 8.153, 12.145], [3.484, 1.335, 11.901], [7.005, 0.697, 13.333], [0.812, 2.231, 11.876], [9.912, 2.078, 5.862], [6.963, 6.157, 5.805], [6.472, 4.515, 10.786], [0.787, 4.602, 9.061], [3.625, 4.202, 5.907], [1.872, 6.428, 7.306], [2.509, 7.193, 10.202], [7.67, 8.494, 9.172], [3.594, 9.558, 9.981], [5.689, 4.808, 9.421], [1.899, 1.074, 12.135], [3.558, 1.579, 7.676], [3.666, 2.724, 5.217], [3.571, 5.032, 11.44], [5.016, 9.812, 9.208], [6.769, 4.447, 15.136], [4.324, 0.111, 5.602], [2.386, 6.914, 5.822], [5.187, 4.408, 6.274], [7.48, 7.823, 7.708], [8.341, 7.53, 11.903], [4.714, 9.126, 6.146], [2.556, 3.998, 7.13], [2.064, 8.881, 12.097], [7.854, 4.535, 11.654], [3.031, 4.042, 12.551], [3.938, 2.714, 12.671], [6.7, 4.818, 6.651], [1.29, 4.928, 7.542], [8.099, 5.997, 12.365], [8.801, 9.674, 9.068], [6.503, 5.094, 23.46], [1.253, 7.848, 21.699], [6.932, 2.396, 14.34], [1.244, 5.12, 21.508], [1.758, 6.332, 16.086], [1.27, 1.396, 18.847], [4.284, 0.061, 12.454], [4.757, 7.85, 21.688], [4.755, -0.125, 21.503], [6.503, -0.156, 23.455], [8.036, 4.118, 17.562], [3.0, 5.095, 23.454], [10.005, 8.968, 21.997], [8.251, 1.131, 23.092], [3.041, 3.439, 16.509], [8.252, 6.38, 23.09], [1.281, 9.885, 18.956], [3.076, 9.421, 19.843], [5.021, 2.648, 15.124], [4.753, 1.132, 23.086], [4.751, 2.598, 21.697], [4.794, -0.305, 19.092], [6.56, 3.74, 19.844], [10.002, 7.532, 23.524], [8.882, 6.673, 18.552], [8.208, -0.096, 19.442], [6.5, 7.535, 23.511], [4.824, 4.93, 19.343], [4.752, 6.385, 23.081], [6.971, 1.29, 16.261], [6.5, 2.285, 23.521], [6.396, 1.0, 19.416], [1.248, 2.596, 21.696], [10.0, 5.091, 23.46], [8.259, 7.845, 21.699], [0.159, 6.442, 17.494], [9.998, 3.714, 21.99], [9.999, 2.283, 23.517], [9.388, 6.112, 15.899], [9.839, 3.761, 19.924], [8.209, 4.968, 19.44], [2.999, 3.716, 21.99], [9.971, 9.413, 19.783], [3.006, 7.534, 23.511], [3.195, 7.852, 17.013], [10.006, -0.158, 23.469], [8.979, 0.417, 16.389], [5.401, 3.92, 17.661], [3.0, 2.284, 23.517], [3.006, 8.967, 21.986], [8.258, -0.131, 21.512], [4.754, 5.12, 21.504], [6.432, 6.238, 19.398], [1.251, 1.131, 23.089], [3.007, -0.157, 23.453], [0.73, 4.699, 17.97], [2.696, 9.891, 17.355], [6.549, 9.062, 19.812], [6.692, 2.297, 17.924], [6.503, 3.716, 21.991], [8.249, 2.591, 21.697], [1.25, 6.382, 23.088], [0.442, 1.368, 15.792], [3.977, 6.033, 17.831], [8.25, 5.119, 21.508], [1.21, 3.302, 19.242], [4.641, 1.288, 17.67], [5.024, 8.611, 17.795], [1.248, -0.127, 21.508], [3.081, 3.863, 19.817], [6.509, 8.967, 21.986], [6.917, 7.764, 18.14], [6.661, 6.486, 16.625], [5.813, 9.251, 14.582], [8.78, 2.357, 15.237], [0.563, 9.75, 14.256], [7.637, 3.428, 12.775], [2.992, 4.796, 14.012], [4.597, 4.942, 15.949], [4.442, 7.414, 12.006], [1.149, 6.732, 13.387], [7.346, 8.561, 12.672], [10.384, 2.539, 14.614], [1.508, 7.735, 18.24], [1.434, 5.525, 14.59], [8.08, 9.388, 17.675], [0.663, 8.431, 13.17], [4.086, 8.74, 13.628], [3.804, 1.875, 16.186], [1.489, -0.262, 15.852], [7.895, 5.286, 16.191], [2.615, 8.711, 15.18], [2.904, 0.779, 15.165], [0.363, 4.188, 14.76], [4.298, 6.906, 15.245], [10.788, 9.799, 16.902], [8.42, 9.685, 14.926]]}, "run_times": ["melt and quench of 2 cells with the learned potential PET-MAD, 64 runs (169 atoms): 3,075 to 6,263 s each on 4 vCPUs (AMD EPYC, Intel Xeon).", "r²SCAN relaxation, 128 runs (169 atoms): 196 to 2,552 s each on 16 vCPUs (AMD EPYC, Intel Xeon).", "HSE06 single point, 4 runs (169 atoms): 433 to 587 s each on 16 vCPUs (AMD EPYC)."]}